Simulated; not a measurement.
{"formula": "TiTaV2Ge2", "space_group": "P4mm", "property": "magnetic moments under pressure", "method": {"name": "r²SCAN, from cells of slightly less and more volume with the shape and atoms relaxed, at 0 K", "program": "dft", "known_error": "In our tests of r²SCAN on three strongly magnetic metals, the net moment's fall with pressure was within 12% of the measured one in two of them, but three times too small in YFe₂, and in 29 crystals whose d ln m/d ln V was 1 or more, another meta-GGA found no magnetic order in half, and typically differed by a factor of two in the rest."}, "notes": ["The values leave out spin–orbit coupling."], "caution": "Some of these results are doubtful; see the notes after them.", "values": {"log_moment_slope_with_log_volume": null, "hydrostatic_bulk_modulus_GPa": 166}, "structure": {"cell": {"a": 3.573, "c": 7.073}, "sites": [["Ti", "1a", 0, 0, 0], ["Ta", "1b", 0.5, 0.5, 0.27], ["V", "2c", 0.5, 0, 0.6352], ["Ge", "1a", 0, 0, 0.3746], ["Ge", "1b", 0.5, 0.5, 0.896]], "relaxed_in": "r²SCAN", "starting_structure": "a calculated one from the Open Quantum Materials Database"}, "ground_state": {"method": "r²SCAN", "program": "dft", "energy_above_hull_meV_per_atom": 9, "magnetic_order": "antiferromagnetic", "kind_of_order_is_decided_in_this_method": false}, "notes_on_the_results": {"notes": ["With 2% less and more volume (steps of 0.02 in ln V), and the shape and atoms relaxed, in the same magnetic order, the pressure changes by +3.42 and −3.21 GPa, which is a bulk modulus of 166 GPa. Each 1% of volume changes a by 0.35% and c by 0.31%.", "The moments are lost when squeezed, so no slope is given. From the squeezed cell to the stretched one, the integral of the spin density's size is 0.000, 0.194 and 0.264 μB per atom.", "Its elastic constants didn't settle whether the structure is mechanically stable, and these results are for it with its symmetry kept.", "The remaining notes are on the crystal's structure and ground state.", "The magnetic order is undecided, since the lowest states are too close to rank with confidence. Only some starts reach its moments, and DFT often gives such a metal moments that the real one lacks, so this one's may not be real."]}, "run_times": {"this_property": ["r²SCAN relaxation in a fixed cell, 6 runs (12 atoms, 484 k-points, spin-polarised): from 40 s (3 steps) to 2.3 min (2 steps) on 16 vCPUs, summing to 7.0 min."]}}